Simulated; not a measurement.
{"formula": "CaP2O6", "space_group": "Cc", "property": "relaxed structure and formation energy", "method": {"name": "r²SCAN", "program": "dft", "known_error": "On oxides and halides in our tests, it missed measured formation enthalpies by 0.07 eV per atom and volumes by 1% on average. Its competing phases and elements may have used any of our builds. Put on one zero, their energies agreed within 0.13 meV per atom in nine of ten, but about one magnetic run in fifty ended in another state."}, "notes": ["A learned potential took the relaxation's first steps, and DFT finished it. No distortion of lower symmetry was looked for, except any that an order of spins or orbitals brings, so the crystal may be unstable against one.", "The hull is built from a list of measured and predicted phases of these elements, in the same method. Most of those were relaxed by a learned potential and then loosely by DFT, which in a few left the potential's cell as it was.", "A label such as Ca1 counts that element's sites, in the structure's order.", "The formation energy is relative to fcc Ca, black P (measured enthalpies usually start from red P or else from white P, which lies higher) and O₂ molecules.", "The gap in r²SCAN is typically 20 to 30% too narrow, by our tests."], "structure": {"cell": {"a": 9.571, "b": 9.497, "c": 10.398, "beta": 93.37}, "sites": [["Ca", "4a", 0, 0.008, 0], ["Ca", "4a", 0.1739, 0.3197, 0.4835], ["P", "4a", 0.1836, 0.3122, 0.9131], ["P", "4a", 0.3776, 0.0138, 0.5965], ["P", "4a", 0.4126, 0.2676, 0.7495], ["P", "4a", 0.4378, 0.2337, 0.2435], ["O", "4a", 0.0275, 0.1778, 0.3404], ["O", "4a", 0.0656, 0.3578, 0.8064], ["O", "4a", 0.1259, 0.215, 0.0074], ["O", "4a", 0.2446, 0.0808, 0.5447], ["O", "4a", 0.26, 0.4433, 0.9535], ["O", "4a", 0.2839, 0.2179, 0.8285], ["O", "4a", 0.3368, 0.1081, 0.1954], ["O", "4a", 0.3612, 0.3631, 0.6422], ["O", "4a", 0.3682, 0.3155, 0.3442], ["O", "4a", 0.4607, 0.1214, 0.6945], ["O", "4a", 0.4809, 0.0404, 0.0087], ["O", "4a", 0.4937, 0.311, 0.1324]], "relaxed_in": "r²SCAN", "before_relaxation": {"source": "a measured one from the Crystallography Open Database", "space_group": "Cc", "cell": {"a": 9.567, "b": 9.502, "c": 10.372, "beta": 93.47}, "sites": [["Ca", "4a", 0, 0.008, 0], ["Ca", "4a", 0.1725, 0.3204, 0.483], ["P", "4a", 0.1831, 0.3122, 0.9126], ["P", "4a", 0.3766, 0.0141, 0.5966], ["P", "4a", 0.4118, 0.2674, 0.7492], ["P", "4a", 0.4369, 0.2335, 0.2433], ["O", "4a", 0.0266, 0.1779, 0.3398], ["O", "4a", 0.0646, 0.3574, 0.8059], ["O", "4a", 0.1264, 0.2162, 0.0073], ["O", "4a", 0.2437, 0.0803, 0.5456], ["O", "4a", 0.2592, 0.4429, 0.9524], ["O", "4a", 0.2823, 0.219, 0.8277], ["O", "4a", 0.3361, 0.1074, 0.1955], ["O", "4a", 0.3608, 0.3624, 0.6416], ["O", "4a", 0.3679, 0.315, 0.3443], ["O", "4a", 0.4598, 0.1207, 0.6954], ["O", "4a", 0.4795, 0.0395, 0.0088], ["O", "4a", 0.4924, 0.3101, 0.1322]]}}, "values": {"formation_energy_eV_per_atom": -2.721, "energy_above_hull_meV_per_atom": 0, "cohesive_energy_eV_per_atom": 5.6, "band_gap_eV": 6.49, "gap_is_direct": false, "least_direct_gap_eV": 6.6, "density_g_per_cm3": 2.79, "volume_Å3_per_atom": 13.11, "magnetic_order": "none", "dimensions_of_bonding": 3, "is_polar": true, "nearest_neighbours_Å": {"P–O": 1.48, "Ca–O": 2.3}, "neighbours": {"Ca1 and Ca2": "7 O at 2.30 to 2.69 Å", "P1, P2, P3 and P4": "4 O at 1.48 to 1.62 Å", "O1, O4, O5, O8 and O9": "1 P at 1.49 to 1.50 Å and 2 Ca at 2.38 to 2.61 Å", "O2, O6, O7 and O10": "2 P at 1.58 to 1.62 Å (125 to 130° apart)", "O3 and O11": "1 P at 1.48 Å and 1 Ca at 2.30 Å", "O12": "1 P at 1.49 Å and 2 Ca at 2.33 and 2.69 Å"}, "shortest_distances_of_other_pairs_Å": {"Ca–Ca": 3.52}, "lowest_mixture_of_other_formulas": [{"formula": "Ca4P6O19", "space_group": "P-1", "share_of_atoms": 0.537, "formation_energy_eV_per_atom": -2.828, "structure_is_from": "the Materials Project"}, {"formula": "Ca2P6O17", "space_group": "P2_1", "share_of_atoms": 0.463, "formation_energy_eV_per_atom": -2.564, "structure_is_from": "the Materials Project"}], "energy_above_that_mixture_meV_per_atom": -16}, "measured": ["Measured at an unlisted temperature: a = 9.567 Å, b = 9.502 Å, c = 10.372 Å and β = 93.47° (Jackson et al., Chemistry of Materials, 2005; COD 4000621). The relaxed volume is 0.2% larger. In the measured cell, the relaxed fractional coordinates put every atom within 0.02 Å of its measured place.", "Measured on Ca(PO3)2 (tetragonal): density 2.82 g/cm³.", "Measured on Ca(PO3)2 (phase not stated): density 2.82 g/cm³ (298 K).", "Measured on Ca(PO3)2 (amorphous): formation enthalpy -587 kcal/mol (298 K, glassy).", "Measured on Ca(PO3)2 (amorphous): formation enthalpy -587 kcal/mol (298 K).", "Measured: volume 13.07 Å³/atom (296 K, diffraction)."], "notes_on_the_results": {"notes": ["Through its 7 O, each Ca shares faces with 2 Ca, and corners with 7 P. Through their 4 O, P1 and P2 each share corners with 3 Ca and 2 P (P–O–P 125 to 130°). Through their 4 O, P3 and P4 each share corners with 4 Ca and 2 P (P–O–P 125 to 130°).", "Another structure of this formula, a measured one (COD 2020364) in space group P2_1/c, lies 4 meV per atom above the crystal, which counts as a tie, and its volume is about 2% smaller.", "The relaxed crystal is itself among the listed phases, and the Materials Project or the COD lists a sample in its space group.", "No moments survive from a start with parallel spins.", "The band gap is indirect, from the zone-boundary point k = (1, 0, 0) to Γ. The least direct gap lies at Γ. Here k is in the reciprocal axes of the conventional cell."]}, "run_times": {"relaxation_and_ground_state": ["The learned potential PET-MAD, first guess at the structure, which DFT may not use (36 atoms): 27 s on 4 vCPUs (AMD EPYC).", "r²SCAN single point, 2 runs (36 atoms): 31 s (24 k-points, spin-polarised) and 38 s (96 k-points) on 4 vCPUs (AMD EPYC).", "r²SCAN relaxation (36 atoms, 24 k-points, 5 steps): 45 s on 16 vCPUs (Intel Xeon).", "r²SCAN single point with band energies, 2 runs (36 atoms, 24 k-points): 48 s (bands at 10 k-points) and 2.3 min (bands at 54 k-points) on 4 vCPUs (Intel Xeon).", "Together these used 31 vCPU-minutes."]}}